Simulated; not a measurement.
{"formula": "KBH4", "space_group": "P4_2/nmc", "property": "relaxed structure and ground state", "method": {"name": "PBE0", "program": "dft", "in_general": "The crystal is relaxed with density functional theory in a plane-wave PAW code, using PBE0, a hybrid functional with a quarter of exact exchange, with spin. DFT starts from a learned potential's guess (PET-MAD or PET-OMat) where that lies near the starting structure, and from the starting structure too where the guess goes far. A few collinear magnetic orders are tried wherever a moment survives, and the relaxation keeps the starting symmetry unless such an order lowers it. All this is at 0 K, for perfectly ordered crystals, without zero-point energy, spin–orbit coupling, a Hubbard U or long-range dispersion forces. Here r²SCAN relaxes each crystal first and searches its magnetic orders. PBE0 then relaxes it again on a coarser k-mesh, and its energy is corrected to the usual mesh by the change that r²SCAN shows between the two. In HSE06, where we tested it, that leaves an error of about 2 meV per atom in an insulator, and up to 20 in a metal. Where both functionals give a crystal no moments and a gap of over 0.15 eV, and r²SCAN shows that the coarser mesh displaces its structure, that is corrected in the same way.", "caveats": ["At room temperature it is cubic, with its BH₄ ions oriented at random. This is the ordered tetragonal form that it takes when cold."]}, "values": {"volume_Å3_per_atom": 12.3, "density_g_per_cm3": 1.21, "formation_energy_eV_per_atom": -0.424, "band_gap_eV": 8.17, "least_direct_gap_eV": 8.18, "magnetic_order": "none"}, "structure": {"origin_choice": 2, "cell": {"a": 4.725, "c": 6.613}, "sites": [["K", "2a", 0.75, 0.25, 0.75], ["B", "2b", 0.75, 0.25, 0.25], ["H", "8g", 0.25, 0.5381, 0.6433]], "relaxed_in": "PBE0", "starting_structure": "a measured one, of the deuterated compound, from the Crystallography Open Database", "before_relaxation": {"space_group": "P4_2/nmc", "origin_choice": 2, "cell": {"a": 4.684, "c": 6.571}, "sites": [["K", "2a", 0.75, 0.25, 0.75], ["B", "2b", 0.75, 0.25, 0.25], ["H", "8g", 0.25, 0.54, 0.644]]}}, "measured": ["Measured at an unlisted temperature: a = 4.684 Å and c = 6.571 Å (Renaudin et al., Journal of Alloys and Compounds 375, 98, 2004; COD 1533050). That crystal had deuterium in place of hydrogen. The relaxed volume is 2.4% larger. In the measured cell, the relaxed fractional coordinates put every atom within 0.01 Å of its measured place."], "notes_on_the_results": {"notes": ["Relaxed KBH₄: space group P4_2/nmc, 12 atoms in the primitive cell, 12.30 Å³ per atom, 1.21 g/cm³", "Neighbours: K has 12 H (4 at 2.79 and 8 at 2.82 Å). B has 4 H at 1.22 Å. H has 1 B at 1.22 Å and 3 K (1 at 2.79 and 2 at 2.82 Å).", "Formation energy: −0.424 eV per atom, from bcc K (space group Im-3m), α-rhombohedral B (space group R-3m) and H₂ molecules.", "Magnetism: no moments.", "r²SCAN had relaxed the crystal to 11.95 Å³ per atom.", "Band gap (PBE0): 8.17 eV, indirect, from Γ to a point near k = (0, 0, 0.2). At their nearest, the two edges' k-points lie 0.19 Å⁻¹ apart. The least direct gap is 8.18 eV, at a point near k = (0, 0, 0.17). On this structure r²SCAN's gap is 6.58 eV, and its least direct gap is 6.59 eV. Here k is in the reciprocal axes of the conventional cell."]}, "run_times": {"this_calculation": ["r²SCAN single point, 4 runs (12 atoms): from 3 s (32 k-points) to 4 s (256 k-points) on 4 vCPUs (AMD EPYC), summing to 15 s.", "r²SCAN relaxation (12 atoms, 64 k-points, 5 steps): 4 s on 4 vCPUs (AMD EPYC).", "PBE0 relaxation (12 atoms, 32 k-points, 6 steps): 11 s on 16 vCPUs (AMD EPYC).", "r²SCAN single point with band energies, 2 runs (12 atoms, 64 k-points): 3 s (bands at 13 k-points) and 5 s (bands at 62 k-points) on 4 vCPUs (AMD EPYC).", "PBE0 single point with band energies (12 atoms, 32 k-points, bands at 2 k-points): 7 s on 16 vCPUs (Intel Xeon).", "Together these used 6.6 vCPU-minutes."]}}